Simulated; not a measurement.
{"series": "Al(CH3CH(CH2)CH3)2(CH3)* → Al(CH3CH(CH2)CH3)2* + CH3* (CH3CH(CH2)CH3 is isobutyl, C4H9), on the clean faces of conductors", "what_changes": "the face", "about": "These values are gathered from the members' own records, and the series may have further members that aren't given here. A pair of members is compared in the methods that have both. The methods disagree on it if two put it in opposite orders, each by more than any stated margin, and it's otherwise too close to tell if one is within that margin. Signs are counted likewise. A percentage is null where the mean size is within the margin. Agreement between methods doesn't show that they're right.", "quantities": [{"quantity": "the reaction's energy, in eV", "methods_and_checks": ["Plane-wave PAW DFT. rev-vdW-DF2 made the structures and vibrations, from starts that learned potentials proposed, and r²SCAN+rVV10, optB88-vdW and RPBE are single points on those structures. optB88-vdW is close kin to rev-vdW-DF2, so their agreement shows little, and RPBE has no dispersion, so it binds large fragments too weakly. A star marks what is adsorbed. Each fragment is alone in its cell on a clean face, where a film that grows is crowded and rough. Energies are electronic, with no zero-point energy unless they say so. Against 9 binding energies of H, O and small molecules on Ru, Rh and Ir, derived from measurements, the mean absolute error was 0.33 eV (29% of the mean size) in rev-vdW-DF2, 0.49 (43%) in r²SCAN+rVV10, 0.33 (29%) in optB88-vdW and 0.29 (25%) in RPBE. In rev-vdW-DF2, all of them were too strong. RPBE's error is mostly that of NH₃ and two alkanes, which it binds too weakly or not at all. In rev-vdW-DF2, 7 differences between them of over 0.2 eV (0.61 on average) were 25% off, and 100% had the right sign. So rev-vdW-DF2 missed our pass mark (0.2 eV and 25%, with differences under 50% off and 85% right in sign). Trends between faces are barely tested. No measured case had a halogen, a precursor or a large ligand, or was on Mo or a compound. In all 26 whole reactions that were checked against tabulated enthalpies (of metal halides, carbonyls and RuO₄), all four methods put the way from the gaseous precursor to the film too far uphill, by a mean 1.6 to 1.9 eV a molecule (47% to 57% of the mean size). Their spread doesn't show this error, and how it's shared among the steps is unknown."], "members": [{"member": "Al₃Ta(110)", "rev-vdW-DF2": 0.2, "r²SCAN+rVV10": 0.34, "optB88-vdW": 0.16, "RPBE": 0.04}, {"member": "Al₃Ti(110)", "rev-vdW-DF2": -0.25, "r²SCAN+rVV10": -0.23, "optB88-vdW": -0.27, "RPBE": -0.5}, {"member": "D0₂₃-ZrAl₃(110)", "rev-vdW-DF2": -0.1, "r²SCAN+rVV10": 0.01, "optB88-vdW": -0.1, "RPBE": -0.23}, {"member": "γ-TiAl(110)", "rev-vdW-DF2": -0.12, "r²SCAN+rVV10": -0.04, "optB88-vdW": -0.14, "RPBE": -0.32}], "agreement": {"margin": 0.05, "all methods but RPBE": {"on_each_member's_sign": {"agree": 2, "disagree": 0, "too_close_to_tell": 2}, "on_each_pair's_order": {"agree": 5, "disagree": 0, "too_close_to_tell": 1}}, "all methods": {"on_each_member's_sign": {"agree": 1, "disagree": 0, "too_close_to_tell": 3}, "on_each_pair's_order": {"agree": 5, "disagree": 0, "too_close_to_tell": 1}}, "r²SCAN+rVV10 against rev-vdW-DF2": {"on_each_member's_sign": {"agree": 2, "disagree": 0, "too_close_to_tell": 2}, "on_each_pair's_order": {"agree": 5, "disagree": 0, "too_close_to_tell": 1}, "mean_difference": 0.0875, "mean_absolute_difference_as_percent_of_the_mean_size": 52.2, "mean_absolute_difference_in_changes_between_members_as_percent_of_their_mean_size": 28.5}, "optB88-vdW against rev-vdW-DF2": {"on_each_member's_sign": {"agree": 4, "disagree": 0}, "on_each_pair's_order": {"agree": 5, "disagree": 0, "too_close_to_tell": 1}, "mean_difference": -0.02, "mean_absolute_difference_as_percent_of_the_mean_size": 11.9, "mean_absolute_difference_in_changes_between_members_as_percent_of_their_mean_size": 8.8}, "RPBE against rev-vdW-DF2": {"on_each_member's_sign": {"agree": 3, "disagree": 0, "too_close_to_tell": 1}, "on_each_pair's_order": {"agree": 5, "disagree": 0, "too_close_to_tell": 1}, "mean_difference": -0.185, "mean_absolute_difference_as_percent_of_the_mean_size": 110.4, "mean_absolute_difference_in_changes_between_members_as_percent_of_their_mean_size": 29.2}}}, {"quantity": "the barrier, as the rise from the reactants to the highest of them, the top and the products, in eV", "methods_and_checks": ["Plane-wave PAW DFT. rev-vdW-DF2 made the structures and vibrations, from starts that learned potentials proposed, and r²SCAN+rVV10, optB88-vdW and RPBE are single points on those structures. optB88-vdW is close kin to rev-vdW-DF2, so their agreement shows little, and RPBE has no dispersion, so it binds large fragments too weakly. A star marks what is adsorbed. Each fragment is alone in its cell on a clean face, where a film that grows is crowded and rough. Energies are electronic, with no zero-point energy unless they say so. Against 15 barriers of small molecules on Ru, Rh, Ir and NiAl, derived from measurements (three are those of functionals that match molecular beams, one of them RPBE), the mean absolute error was 0.41 eV (46% of the mean size) in rev-vdW-DF2, 0.50 (55%) in r²SCAN+rVV10, 0.35 (39%) in optB88-vdW and 0.16 (18%) in RPBE. On average rev-vdW-DF2 put the 7 from the gas 0.56 eV (77%) too low, the 5 splittings on the surface 0.29 eV (31%) too low and the 3 recombinations 0.28 eV (22%) too high. In rev-vdW-DF2, 29 differences between them of over 0.2 eV (0.87 on average) were 58% off, and 86% had the right sign. So rev-vdW-DF2 missed our pass mark (0.2 eV and 25%, with differences under 50% off and 85% right in sign). RPBE met it. Trends between faces are barely tested. No measured case had a halogen, a precursor or a large ligand, or was on Mo or a silicide. In all 26 whole reactions that were checked against tabulated enthalpies (of metal halides, carbonyls and RuO₄), all four methods put the way from the gaseous precursor to the film too far uphill, by a mean 1.6 to 1.9 eV a molecule (47% to 57% of the mean size). Their spread doesn't show this error, and how it's shared among the steps is unknown."]}]}